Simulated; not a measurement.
{"formula": "CdZn4Se5", "space_group": "I-4m2", "property": "surface energy and band edges", "of": {"face": "(1 0 1)", "terminations": ["Zn, with Se at 0.19 Å, Zn at 0.77 Å, Se at 0.97 Å and Cd at 1.58 Å beneath it as cut", "Se, with Zn at 0.19 Å, Se at 0.77 Å, Zn at 0.97 Å and Se at 1.55 Å beneath it as cut"]}, "method": {"name": "r²SCAN on a slab", "program": "dft"}, "notes": ["The cut breaks 6.7 Zn–Se (2.46 Å) and 1.7 Cd–Se (2.63 Å) bonds per nm², for the two new faces together.", "The slab's two sides differ, so its energy and stress are their means, and any pair of numbers is in the order of the terminations.", "The slab is bare and stoichiometric. A learned potential (PET-OMat) chose its cut.", "The remaining notes are on the crystal's structure and ground state.", "The gap in r²SCAN is typically 20 to 30% too narrow, by our tests."], "caution": "Some of these results are doubtful; see the notes after them.", "structure": {"cell": {"a": 4.057, "c": 28.986}, "sites": [["Cd", "2a", 0, 0, 0], ["Zn", "4e", 0, 0, 0.2019], ["Zn", "4e", 0, 0, 0.3944], ["Se", "2c", 0, 0.5, 0.25], ["Se", "4f", 0, 0.5, 0.0578], ["Se", "4f", 0, 0.5, 0.6537]], "relaxed_in": "r²SCAN", "starting_structure": "a calculated one from the Materials Project", "slab": {"atoms": 50, "thickness_A": 20.1, "surface_cell": {"a": 4.06, "b": 14.77, "gamma": 97.9}}}, "values": {"mean_surface_energy_J_per_m2": null, "ionisation_energy_eV": null, "electron_affinity_eV": null}, "ground_state": {"method": "r²SCAN", "program": "dft", "energy_above_hull_meV_per_atom": 9, "magnetic_order": "none"}, "notes_on_the_results": {"notes": ["As cut, the slab has an electric field inside, from a polar cut or from charge that passes between its sides, and it wasn't relaxed. Another termination of this face needn't have one. Such a field tilts a slab's levels, and makes its energy depend on its thickness. So its figures are unreliable, and none is given as a value.", "The remaining notes are on the crystal's structure and ground state.", "Learned potentials relaxed some other structures of this formula and put them higher, and DFT didn't calculate them, so one may still be lower."], "on_the_method": {"known_error": "None applies, since it gives no value."}}, "run_times": {"this_property": ["The learned potential PET-OMat, first guess at the structure, which DFT may not use (10 atoms): 10 s on 4 vCPUs (AMD EPYC).", "The learned potential PET-OMat, screening and relaxations of candidate slabs, 4 runs (at most 128 atoms): from 30 s (1 face) to 5.5 min (14 faces) on 16 vCPUs, summing to 7.7 min.", "r²SCAN relaxation in a fixed cell, 10 runs (cell with vacuum): from 11 s (20 atoms, 9 k-points, 4 steps) to 1.9 min (90 atoms, 4 k-points, 5 steps) on 16 vCPUs (AMD EPYC), summing to 6.5 min.", "r²SCAN single point, 15 runs: from 18 s (40 atoms, 16 k-points, cell with vacuum) to 3.9 min (50 atoms, 56 k-points, cell with vacuum) on 16 vCPUs (AMD EPYC), summing to 17 min.", "r²SCAN single point, 11 runs: from 11 s (10 atoms, 48 k-points) to 72 s (60 atoms, 3 k-points, cell with vacuum) on 4 vCPUs (AMD EPYC), summing to 5.3 min.", "r²SCAN single point with band energies, 5 runs (cell with vacuum): from 61 s (40 atoms, 16 k-points, bands at 38 k-points) to 4.2 min (90 atoms, 5 k-points, bands at 15 k-points) on 16 vCPUs (AMD EPYC), summing to 11 min.", "r²SCAN single point with band energies, 2 runs (10 atoms, bands at 1 k-point): 9 s (25 k-points) and 10 s (49 k-points) on 4 vCPUs (AMD EPYC).", "HSE06 single point with band energies (10 atoms, 49 k-points, bands at 1 k-point): 34 s on 16 vCPUs (AMD EPYC).", "HSE06 single point, 4 runs (cell with vacuum): from 3.9 min (20 atoms, 9 k-points) to 79 min (60 atoms, 3 k-points) on 16 vCPUs (AMD EPYC), summing to 94 min.", "HSE06 single point (50 atoms, 3 k-points, cell with vacuum): 54 min on 32 vCPUs (AMD EPYC).", "Together these used 66 vCPU-hours.", "These runs were for 7 cuts of its faces together."]}}